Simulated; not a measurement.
{"formula": "InSb", "space_group": "F-43m", "property": "lattice thermal conductivity", "of": {"temperature_K": 300}, "method": {"name": "the phonons' Boltzmann equation with three-phonon, four-phonon and isotope scattering, and wave-like tunnelling between branches, on forces from r²SCAN+rVV10", "program": "The DFT code, phono3py 4.13 and FourPhonon 1.3, with our own scripts for the force constants", "known_error": "In our test of r²SCAN near 300 K on 44 crystals that are bonded in three dimensions, it lay typically 13% above single crystals' measured values and 50% above polycrystals', and one in ten was off by a factor of 2."}, "notes": ["The conductivity is a mean over directions, for the perfect lattice as it is at 0 K, whether or not that survives to this temperature.", "The force constants were fitted to the forces in 76 randomly displaced supercells, without the long-range forces of Born charges, for which the crystal's gap in r²SCAN+rVV10 is too narrow.", "The strongest bonds set the cubic forces' share, which says little of a loosely held atom.", "The carriers' medians are weighted by the heat that each mode carries, and that of the free path needn't be the product of the other two. These medians follow whichever modes still carry the heat, so more scattering can raise them.", "Branches are counted from the lowest at each wavevector.", "The phonons' mesh has 9,261 wavevectors, and a listed mode's share of the heat is that of all its equivalent wavevectors together. The modes nearest Γ also stand for the longer waves that the mesh misses, so their shares, and those of the lowest frequencies, depend on the mesh. The four-phonon rates are sampled at random, so the lifetime and share of a mode that is scattered mostly that way can be far off.", "Tunnelling between branches is in the conductivity, and is left out of the shares of the heat and of the medians. Tunnelling isn't calculated again for any figure in grains, with one isotope or without four-phonon scattering.", "The grains' walls are taken to scatter every phonon.", "Wavevectors q are in the reciprocal axes of the conventional cell.", "The values leave out spin–orbit coupling.", "The remaining notes are on the crystal's structure and ground state.", "With spin–orbit coupling a gap in r²SCAN+rVV10 is usually too narrow, so it needn't be nearer the real one than the gap without."], "caution": "The crystal's structure or ground state is in some doubt; see the notes after the results.", "structure": {"cell": {"a": 6.522}, "sites": [["In", "4a", 0, 0, 0], ["Sb", "4c", 0.25, 0.25, 0.25]], "relaxed_in": "r²SCAN+rVV10", "starting_structure": "a measured one from the Crystallography Open Database"}, "values": {"conductivity_W_per_m_K": 16, "isotopically_pure_conductivity_W_per_m_K": 16, "conductivity_in_100_nm_grains_W_per_m_K": 5.6, "lattice_thermal_diffusivity_mm2_per_s": 14, "isochoric_heat_capacity_MJ_per_m3_K": 1.16, "heat_carriers": {"median_free_path_nm": 320, "median_speed_km_per_s": 1.9, "median_lifetime_ps": 140, "percent_of_heat_capacity_that_carries_half_the_heat": 0.9}, "frequency_below_which_heat_is_carried_cm-1": {"50%": 32, "90%": 63}, "percent_of_heat_by_frequency_cm-1": {"0 to 20": 29, "20 to 40": 39, "40 to 60": 22, "60 to 80": 3, "80 to 100": 2, "100 to 120": 3, "over 120": 3}, "percent_of_heat_by_branch": {"1": 23, "2": 31, "3": 43, "4": 2, "5": 0, "6": 0}, "modes_that_carry_the_most_heat": [{"branch": 3, "at": "q = (1/21, 1/21, 1/21)", "equivalent_wavevectors": 8, "frequency_cm-1": 16, "speed_km_per_s": 3.8, "lifetime_ps": 870, "percent_of_heat": 7.5}, {"branch": 3, "at": "q = (1/7, 1/21, 1/21)", "equivalent_wavevectors": 24, "frequency_cm-1": 29, "speed_km_per_s": 3.6, "lifetime_ps": 310, "percent_of_heat": 4.9}, {"branch": 3, "at": "q = (2/21, 2/21, 0)", "equivalent_wavevectors": 12, "frequency_cm-1": 25, "speed_km_per_s": 3.5, "lifetime_ps": 400, "percent_of_heat": 3.4}, {"branch": 3, "at": "q = (2/21, 0, 0)", "equivalent_wavevectors": 6, "frequency_cm-1": 16, "speed_km_per_s": 3.4, "lifetime_ps": 720, "percent_of_heat": 3.4}, {"branch": 3, "at": "q = (4/21, 2/21, 0)", "equivalent_wavevectors": 24, "frequency_cm-1": 38, "speed_km_per_s": 3.3, "lifetime_ps": 170, "percent_of_heat": 2.0}, {"branch": 2, "at": "q = (1/21, 1/21, 1/21)", "equivalent_wavevectors": 8, "frequency_cm-1": 7, "speed_km_per_s": 1.7, "lifetime_ps": 1200, "percent_of_heat": 2.0}, {"branch": 1, "at": "q = (1/21, 1/21, 1/21)", "equivalent_wavevectors": 8, "frequency_cm-1": 7, "speed_km_per_s": 1.7, "lifetime_ps": 1200, "percent_of_heat": 2.0}, {"branch": 3, "at": "q = (1/7, 1/7, 1/21)", "equivalent_wavevectors": 24, "frequency_cm-1": 39, "speed_km_per_s": 3.5, "lifetime_ps": 150, "percent_of_heat": 2.0}], "heat_capacity_weighted_anharmonic_linewidth_percent_of_frequency": 1.0, "cubic_forces_at_classical_thermal_displacements_percent_of_harmonic": 20, "four_phonon_percent_of_heat_carrying_phonons_scattering": 25, "tunnelling_percent_of_conductivity": 1}, "measured": ["The measured thermal conductivity of the lattice is 16.5 W/(m K) (quoted by Toberer et al., Journal of Materials Chemistry, 2011).", "Defects scatter too, so a real sample's value tends to lie below a perfect crystal's.", "Measured: thermal conductivity 16 W/(m K) (300 K, lattice part).", "Measured: thermal conductivity 18 W/(m K) (1e+17 carriers per cm³, 273 K, n-type)."], "ground_state": {"method": "r²SCAN+rVV10", "program": "dft", "energy_above_hull_meV_per_atom": 0, "magnetic_order": "none"}, "notes_on_the_results": {"notes": ["The conductivity would be 38% higher without four-phonon scattering, and 2% lower in the relaxation-time approximation.", "Our own correction for the longest sound waves, which phono3py's mesh samples poorly, gives 10% of the conductivity.", "A separate calculation of its harmonic spectrum, by frozen waves, found no imaginary mode at its own wavevectors.", "The remaining notes are on the crystal's structure and ground state.", "In r²SCAN+rVV10, a gap as narrow as this crystal's is often half the real one, or less."]}, "run_times": {"this_property": ["Drawing of randomly displaced supercells: 1 s on 4 vCPUs (Intel Xeon).", "r²SCAN+rVV10 single point, 30 runs: from 16 s (24 atoms, 12 k-points) to 65 s (30 atoms, 20 k-points) on 16 vCPUs (AMD EPYC), summing to 16 min.", "r²SCAN+rVV10 single point, 50 runs: from 45 s (16 atoms, 12 k-points) to 2.2 min (32 atoms, 4 k-points) on 4 vCPUs, summing to 66 min.", "phono3py and FourPhonon, phonon Boltzmann transport with three-phonon scattering and randomly sampled four-phonon processes, after a fit of force constants to given forces (2 atoms, 9,261 three-phonon q-points): 89 s on 16 vCPUs (Intel Xeon).", "Together these used 9.1 vCPU-hours."]}}